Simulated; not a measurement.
{"material": "TaSn₂ on diamond(001)", "family": "contacts to diamond", "design": {"semiconductor": "diamond", "face": "(001)", "contact": "TaSn2", "termination": null}, "name": "TaSn₂ on diamond(001)", "semiconductor": "diamond", "semiconductor_face": "(001)", "contact": "TaSn2", "contact_structure": "relaxed from COD 1527604", "contact_space_group": "Fddd", "spin": "none, so any magnetic order is left out", "terminating_element": null, "segregated_element": null, "method": "Periodic cells of alternating semiconductor and contact, each with two interfaces and its own orientation of the contact, which takes the strain. The learned potential PET-MAD chose each cell's endings and arrangement. Our DFT code then relaxed all but the semiconductor's middle in r²SCAN (PAW, 480 eV). A barrier joins r²SCAN's Fermi level to the bulk's HSE06 band edges through the electrostatic potential in that middle, with spin–orbit coupling in the valence edge. It and the interface energy are means of the cell's two interfaces. The interface energy is against the bulk semiconductor and the strained contact, whose strain energy is the learned potential's, at the chemical potentials given, which are in the middle of any range that is left free, and against the pure element for any added atoms. That with no reservoir has each cell at the potentials that favour it least, of those that the two crystals allow. A relaxation has settled once its forces are under 0.12 eV/Å and the next step promises under 0.03 eV, or once they are under 0.35 eV/Å and two steps have gained under 0.03 eV.", "check_against_measurements": {"summary": "This method failed its comparison with measurements on such contacts. Against published hole barriers of 38 contacts on bare or terminated diamond, it was 0.62 eV off (root mean square), and 0.31 eV too high on average. The difference between two contacts or terminations was 0.66 eV off, which ties with the 0.67 eV of predicting none. Compounds and interface energies are unchecked. That comparison came before terminated faces were made to keep their order, and a rerun of most of those cases was no better. The calculated gap is 5.30 eV, against a measured 5.47 (as quoted by Baumann and Nemanich, Journal of Applied Physics 83, 2072, 1998). So these values are this method's, and aren't known to be a real contact's.", "properties": {}}, "notes": ["every interface is clean and at 0 K; the search lets the outer 3 to 4 Å of each crystal mix, which for a reactive metal can take up most or all of the contact, as that may be only 11 Å thick", "the search is short and can miss the lowest arrangement, and the barriers have no image lowering or band bending", "the k-mesh is shifted to leave out the zone's centre, so states at a band's very edge aren't sampled; a negative barrier means that the Fermi level lies in the band, and its size is rough", "VASP supplied the band edges' small steps from the k-mesh to the true extrema, and the spin–orbit shift"], "electron_barrier_eV": 4.12, "hole_barrier_eV": 1.18, "hse06_band_gap_eV": 5.3, "interface_energy_J_per_m2": 4.07, "interface_energy_with_no_reservoir_J_per_m2": 4.1, "values_are": "means over the cells", "cells_without_a_result": 0, "barrier_standard_error_eV": 0.31, "barrier_standard_error_is": "from these cells' scatter", "chemical_potentials_against_the_elements_eV": {"C": 0.0, "Ta": -0.11, "Sn": -0.06}, "cells": [{"contact_face": "(010)", "contact_strains_percent": [6.5, -1.9], "area_angstrom2": 57.1, "formula": "C180Sn22Ta14", "electron_barrier_eV": 3.81, "hole_barrier_eV": 1.49, "interface_energy_J_per_m2": 3.97, "k_mesh": [6, 4, 1], "largest_force_eV_per_angstrom": 0.298, "relaxation_settled": true, "thickest_mixed_layer_angstrom": 0.0, "contact_atoms": 36, "contact_atoms_over_3.6_angstrom_from_the_semiconductors": 22, "structure_from_the_learned_potential": {"lattice_angstrom": [[2.518, 5.035, 0.0], [-10.071, 2.518, 0.0], [-3.059, 2.809, 32.316]], "species": ["Sn", "Sn", "Ta", "Sn", "Ta", "Sn", "Sn", "Sn", "Sn", "Ta", "Ta", "Ta", "C", "C", "C", "C", "C", "C", "C", "C", "C", "C", "C", "C", "C", "C", "C", "C", "C", "C", "C", "C", "C", "C", "C", "C", "C", "C", "C", "C", "C", "C", "C", "C", "C", "C", "C", "C", "C", "C", "C", "C", "C", "C", "C", "C", "C", "C", "C", "C", "C", "C", "C", "C", "C", "C", "C", "C", "C", "C", "C", "C", "C", "C", "C", "C", "C", "C", "C", "C", "C", "C", "C", "C", "C", "C", "C", "C", "C", "C", "C", "C", "C", "C", "C", "C", "C", "C", "C", "C", "C", "C", "C", "C", "C", "C", "C", "C", "C", "C", "C", "C", "C", "C", "C", "C", "C", "C", "C", "C", "C", "C", "C", "C", "C", "C", "C", "C", "C", "C", "C", "C", "C", "C", "C", "C", "C", "C", "C", "C", "C", "C", "C", "C", "C", "C", "C", "C", "C", "C", "C", "C", "C", "C", "C", "C", "C", "C", "C", "C", "C", "C", "C", "C", "C", "C", "C", "C", "C", "C", "C", "C", "C", "C", "C", "C", "C", "C", "C", "C", "C", "C", "C", "C", "C", "C", "C", "C", "C", "C", "C", "C", "Ta", "Ta", "Ta", "Sn", "Sn", "Sn", "Sn", "Ta", "Sn", "Ta", "Sn", "Sn", "Sn", "Ta", "Ta", "Sn", "Sn", "Sn", "Sn", "Sn", "Sn", "Ta", "Ta", "Sn"], "cartesian_positions_angstrom": [[-2.254, 6.116, -14.791], [-0.957, 0.736, -13.902], [-0.734, 3.726, -13.92], [-5.963, 6.499, -13.824], [-6.324, 3.48, -13.711], [-3.528, 3.614, -12.976], [-8.557, 5.094, -12.64], [-3.342, 6.392, -11.807], [-0.264, 5.268, -11.555], [-1.128, 2.524, -11.376], [-6.125, 4.737, -11.081], [-8.82, 2.669, -11.057], [-7.482, 6.28, -9.816], [-0.022, 3.673, -9.813], [-5.063, 6.282, -9.799], [-0.021, 1.335, -9.763], [-7.54, 3.795, -9.749], [-5.063, 1.74, -9.729], [-5.042, 3.35, -9.727], [-2.477, 3.272, -9.715], [-2.489, 1.718, -9.649], [1.283, 3.768, -9.023], [-3.808, 6.35, -8.944], [-3.767, 3.681, -8.95], [-3.791, 1.348, -8.928], [-8.81, 3.795, -8.913], [-1.24, 3.72, -8.909], [-6.286, 6.292, -8.894], [-6.306, 3.733, -8.883], [-1.232, 1.297, -8.872], [-3.757, 5.019, -8.1], [-1.269, 5.045, -8.085], [1.249, 5.036, -8.047], [1.282, 2.543, -8.013], [-6.273, 5.019, -7.996], [-8.815, 2.522, -7.981], [-6.349, 2.506, -7.957], [-3.777, 2.521, -7.932], [-1.207, 2.517, -7.935], [-2.516, 5.03, -7.174], [-0.004, 5.038, -7.16], [-5.02, 5.02, -7.145], [2.516, 5.038, -7.133], [-7.538, 5.042, -7.125], [-7.574, 2.516, -7.086], [-5.048, 2.511, -7.093], [-2.504, 2.53, -7.084], [0.028, 2.517, -7.098], [-2.514, 6.279, -6.244], [-7.558, 6.3, -6.235], [0.012, 3.782, -6.238], [-2.513, 1.256, -6.238], [-2.509, 3.791, -6.224], [-5.033, 6.277, -6.23], [-5.036, 3.777, -6.227], [0.009, 1.253, -6.222], [-7.56, 3.786, -6.225], [-3.771, 1.252, -5.343], [-1.248, 3.79, -5.341], [-3.767, 6.287, -5.35], [-6.296, 3.779, -5.337], [1.261, 3.788, -5.337], [-3.776, 3.784, -5.343], [-6.293, 6.284, -5.346], [-8.81, 3.771, -5.33], [-1.258, 1.258, -5.345], [-3.776, 2.522, -4.455], [-1.262, 2.518, -4.454], [-1.255, 5.038, -4.447], [-6.298, 5.033, -4.449], [-6.294, 2.514, -4.451], [1.262, 5.044, -4.446], [-3.777, 5.036, -4.451], [-8.813, 5.036, -4.448], [-8.81, 2.511, -4.451], [-7.553, 2.518, -3.561], [-7.553, 5.036, -3.561], [-5.036, 2.518, -3.561], [-5.036, 5.036, -3.561], [-2.518, 2.518, -3.561], [-2.518, 5.036, -3.561], [0.0, 0.0, -3.561], [0.0, 2.518, -3.561], [0.0, 5.036, -3.561], [-7.553, 3.777, -2.67], [-7.553, 6.294, -2.67], [-5.036, 3.777, -2.67], [-5.036, 6.294, -2.67], [-2.518, 3.777, -2.67], [-5.036, 1.259, -2.67], [0.0, 1.259, -2.67], [0.0, 3.777, -2.67], [-2.518, 1.259, -2.67], [-3.777, 6.294, -1.78], [-6.294, 3.777, -1.78], [-3.777, 1.259, -1.78], [-3.777, 3.777, -1.78], [-1.259, 1.259, -1.78], [-1.259, 3.777, -1.78], [-6.294, 6.294, -1.78], [-8.812, 3.777, -1.78], [1.259, 3.777, -1.78], [-6.294, 2.518, -0.89], [-6.294, 5.036, -0.89], [-3.777, 2.518, -0.89], [-3.777, 5.036, -0.89], [-1.259, 2.518, -0.89], [-1.259, 5.036, -0.89], [-8.812, 2.518, -0.89], [1.259, 2.518, -0.89], [1.259, 5.036, -0.89], [-2.518, 5.036, 0.0], [-5.036, 2.518, 0.0], [0.0, 5.036, 0.0], [-2.518, 2.518, 0.0], [0.0, 0.0, 0.0], [0.0, 2.518, 0.0], [-5.036, 5.036, 0.0], [-7.553, 2.518, 0.0], [-7.553, 5.036, 0.0], [-2.518, 6.294, 0.89], [-5.036, 3.777, 0.89], [-2.518, 1.259, 0.89], [-2.518, 3.777, 0.89], [0.0, 1.259, 0.89], [0.0, 3.777, 0.89], [-5.036, 6.294, 0.89], [-7.553, 3.777, 0.89], [-7.553, 6.294, 0.89], [-1.259, 3.777, 1.78], [-3.777, 1.259, 1.78], [1.259, 3.777, 1.78], [-1.259, 1.259, 1.78], [-6.294, 6.294, 1.78], [-8.812, 3.777, 1.78], [-3.777, 3.777, 1.78], [-3.777, 6.294, 1.78], [-6.294, 3.777, 1.78], [-1.259, 5.036, 2.67], [-3.777, 2.518, 2.67], [1.259, 5.036, 2.67], [-1.259, 2.518, 2.67], [-8.812, 2.518, 2.67], [1.259, 2.518, 2.67], [-3.777, 5.036, 2.67], [-6.294, 2.518, 2.67], [-6.294, 5.036, 2.67], [0.0, 2.518, 3.561], [0.0, 5.036, 3.561], [-7.553, 5.036, 3.561], [0.0, 0.0, 3.561], [-5.036, 5.036, 3.561], [-7.553, 2.518, 3.561], [-2.518, 2.518, 3.561], [-2.518, 5.036, 3.561], [-5.036, 2.518, 3.561], [-2.527, 6.292, 4.426], [0.025, 1.26, 4.429], [-2.506, 1.259, 4.426], [-5.059, 6.287, 4.43], [-7.572, 6.295, 4.451], [-7.545, 3.775, 4.462], [-0.017, 3.783, 4.472], [-5.03, 3.779, 4.492], [-2.518, 3.779, 4.498], [-3.767, 1.252, 5.273], [-3.826, 6.291, 5.271], [-1.206, 1.263, 5.284], [-8.801, 3.783, 5.321], [1.235, 3.799, 5.323], [-6.32, 6.279, 5.338], [-6.284, 3.781, 5.39], [-3.761, 3.768, 5.416], [-1.277, 3.787, 5.426], [1.266, 5.08, 6.218], [1.254, 2.533, 6.228], [-6.313, 2.48, 6.214], [-3.802, 5.092, 6.248], [-3.753, 2.425, 6.266], [-8.815, 2.502, 6.248], [-1.223, 2.455, 6.271], [-1.262, 5.122, 6.284], [-6.317, 5.06, 6.355], [-5.051, 2.052, 6.99], [-2.559, 5.533, 7.045], [0.005, 5.456, 7.067], [-2.484, 2.03, 7.066], [2.504, 5.024, 7.082], [-7.534, 2.432, 7.095], [0.029, 2.527, 7.133], [-5.016, 5.142, 7.154], [-7.622, 5.053, 7.154], [1.1, 4.069, 8.42], [-8.804, 3.62, 8.395], [-3.891, 6.316, 8.721], [-4.8, 3.584, 8.886], [-1.695, 2.415, 9.142], [-6.535, 6.242, 9.985], [-1.49, 5.192, 10.302], [-1.218, 0.298, 11.045], [0.947, 2.311, 11.143], [-4.277, 5.092, 11.258], [-6.574, 3.046, 11.267], [-2.757, 2.695, 12.13], [-6.55, 6.475, 12.949], [-5.031, 3.936, 13.623], [-0.526, 1.424, 13.582], [-0.115, 4.408, 13.599], [-2.879, 5.973, 13.655], [-7.816, 3.95, 14.421], [-2.756, 2.628, 15.233], [-5.184, 5.66, 16.0], [2.12, 4.707, 16.061], [-5.544, 2.659, 16.035], [0.016, 2.65, 16.066], [-1.516, 5.151, 16.712]]}, "structure_relaxed_in_r2scan": {"lattice_angstrom": [[2.518, 5.035, 0.0], [-10.071, 2.518, 0.0], [-2.966, 2.767, 32.309]], "species": ["Sn", "Sn", "Ta", "Sn", "Ta", "Sn", "Sn", "Sn", "Sn", "Ta", "Ta", "Ta", "C", "C", "C", "C", "C", "C", "C", "C", "C", "C", "C", "C", "C", "C", "C", "C", "C", "C", "C", "C", "C", "C", "C", "C", "C", "C", "C", "C", "C", "C", "C", "C", "C", "C", "C", "C", "C", "C", "C", "C", "C", "C", "C", "C", "C", "C", "C", "C", "C", "C", "C", "C", "C", "C", "C", "C", "C", "C", "C", "C", "C", "C", "C", "C", "C", "C", "C", "C", "C", "C", "C", "C", "C", "C", "C", "C", "C", "C", "C", "C", "C", "C", "C", "C", "C", "C", "C", "C", "C", "C", "C", "C", "C", "C", "C", "C", "C", "C", "C", "C", "C", "C", "C", "C", "C", "C", "C", "C", "C", "C", "C", "C", "C", "C", "C", "C", "C", "C", "C", "C", "C", "C", "C", "C", "C", "C", "C", "C", "C", "C", "C", "C", "C", "C", "C", "C", "C", "C", "C", "C", "C", "C", "C", "C", "C", "C", "C", "C", "C", "C", "C", "C", "C", "C", "C", "C", "C", "C", "C", "C", "C", "C", "C", "C", "C", "C", "C", "C", "C", "C", "C", "C", "C", "C", "C", "C", "C", "C", "C", "C", "Ta", "Ta", "Ta", "Sn", "Sn", "Sn", "Sn", "Ta", "Sn", "Ta", "Sn", "Sn", "Sn", "Ta", "Ta", "Sn", "Sn", "Sn", "Sn", "Sn", "Sn", "Ta", "Ta", "Sn"], "cartesian_positions_angstrom": [[-2.355, 6.14, -14.73], [-1.007, 0.698, -13.821], [-0.852, 3.72, -13.975], [-6.037, 6.458, -13.796], [-6.434, 3.505, -13.739], [-3.656, 3.608, -12.96], [-8.687, 4.992, -12.691], [-3.506, 6.441, -11.818], [-0.5, 5.441, -11.699], [-1.243, 2.619, -11.425], [-6.117, 4.741, -11.141], [-8.842, 2.646, -11.074], [-7.5, 6.244, -9.826], [-0.01, 3.333, -9.734], [-5.094, 6.327, -9.805], [-0.023, 1.62, -9.721], [-7.556, 3.862, -9.757], [-5.079, 1.757, -9.754], [-5.04, 3.381, -9.742], [-2.487, 3.316, -9.748], [-2.495, 1.666, -9.693], [1.284, 3.723, -8.991], [-3.816, 6.362, -8.96], [-3.767, 3.696, -8.955], [-3.799, 1.347, -8.955], [-8.81, 3.839, -8.895], [-1.25, 3.67, -8.896], [-6.307, 6.29, -8.892], [-6.305, 3.754, -8.882], [-1.259, 1.312, -8.872], [-3.756, 5.03, -8.104], [-1.266, 5.029, -8.112], [1.243, 5.034, -8.077], [1.295, 2.54, -7.968], [-6.278, 5.02, -7.986], [-8.833, 2.534, -8.0], [-6.352, 2.514, -7.969], [-3.786, 2.522, -7.949], [-1.253, 2.509, -7.911], [-2.513, 5.031, -7.183], [-0.012, 5.034, -7.172], [-5.018, 5.026, -7.148], [2.503, 5.039, -7.142], [-7.54, 5.036, -7.095], [-7.58, 2.524, -7.101], [-5.055, 2.518, -7.103], [-2.526, 2.516, -7.078], [0.014, 2.521, -7.083], [-2.531, 6.282, -6.245], [-7.555, 6.304, -6.228], [-0.002, 3.789, -6.233], [-2.53, 1.249, -6.233], [-2.528, 3.787, -6.234], [-5.042, 6.285, -6.234], [-5.037, 3.778, -6.225], [-0.006, 1.254, -6.22], [-7.562, 3.775, -6.207], [-3.787, 1.249, -5.348], [-1.268, 3.79, -5.345], [-3.785, 6.289, -5.345], [-6.299, 3.781, -5.334], [1.255, 3.79, -5.34], [-3.781, 3.783, -5.337], [-6.299, 6.293, -5.337], [-8.821, 3.772, -5.328], [-1.269, 1.257, -5.337], [-3.776, 2.515, -4.454], [-1.261, 2.524, -4.453], [-1.26, 5.039, -4.451], [-6.295, 5.034, -4.447], [-6.291, 2.518, -4.452], [1.262, 5.039, -4.447], [-3.778, 5.037, -4.448], [-8.814, 5.04, -4.452], [-8.808, 2.515, -4.445], [-7.553, 2.518, -3.561], [-7.553, 5.036, -3.561], [-5.036, 2.518, -3.561], [-5.036, 5.036, -3.561], [-2.518, 2.518, -3.561], [-2.518, 5.036, -3.561], [0.0, 0.0, -3.561], [0.0, 2.518, -3.561], [0.0, 5.036, -3.561], [-7.553, 3.777, -2.67], [-7.553, 6.294, -2.67], [-5.036, 3.777, -2.67], [-5.036, 6.294, -2.67], [-2.518, 3.777, -2.67], [-5.036, 1.259, -2.67], [0.0, 1.259, -2.67], [0.0, 3.777, -2.67], [-2.518, 1.259, -2.67], [-3.777, 6.294, -1.78], [-6.294, 3.777, -1.78], [-3.777, 1.259, -1.78], [-3.777, 3.777, -1.78], [-1.259, 1.259, -1.78], [-1.259, 3.777, -1.78], [-6.294, 6.294, -1.78], [-8.812, 3.777, -1.78], [1.259, 3.777, -1.78], [-6.294, 2.518, -0.89], [-6.294, 5.036, -0.89], [-3.777, 2.518, -0.89], [-3.777, 5.036, -0.89], [-1.259, 2.518, -0.89], [-1.259, 5.036, -0.89], [-8.812, 2.518, -0.89], [1.259, 2.518, -0.89], [1.259, 5.036, -0.89], [-2.518, 5.036, 0.0], [-5.036, 2.518, 0.0], [0.0, 5.036, 0.0], [-2.518, 2.518, 0.0], [0.0, 0.0, 0.0], [0.0, 2.518, 0.0], [-5.036, 5.036, 0.0], [-7.553, 2.518, 0.0], [-7.553, 5.036, 0.0], [-2.518, 6.294, 0.89], [-5.036, 3.777, 0.89], [-2.518, 1.259, 0.89], [-2.518, 3.777, 0.89], [0.0, 1.259, 0.89], [0.0, 3.777, 0.89], [-5.036, 6.294, 0.89], [-7.553, 3.777, 0.89], [-7.553, 6.294, 0.89], [-1.259, 3.777, 1.78], [-3.777, 1.259, 1.78], [1.259, 3.777, 1.78], [-1.259, 1.259, 1.78], [-6.294, 6.294, 1.78], [-8.812, 3.777, 1.78], [-3.777, 3.777, 1.78], [-3.777, 6.294, 1.78], [-6.294, 3.777, 1.78], [-1.259, 5.036, 2.67], [-3.777, 2.518, 2.67], [1.259, 5.036, 2.67], [-1.259, 2.518, 2.67], [-8.812, 2.518, 2.67], [1.259, 2.518, 2.67], [-3.777, 5.036, 2.67], [-6.294, 2.518, 2.67], [-6.294, 5.036, 2.67], [0.0, 2.518, 3.561], [0.0, 5.036, 3.561], [-7.553, 5.036, 3.561], [0.0, 0.0, 3.561], [-5.036, 5.036, 3.561], [-7.553, 2.518, 3.561], [-2.518, 2.518, 3.561], [-2.518, 5.036, 3.561], [-5.036, 2.518, 3.561], [-2.514, 6.299, 4.409], [0.023, 1.252, 4.437], [-2.505, 1.258, 4.435], [-5.062, 6.293, 4.42], [-7.578, 6.294, 4.438], [-7.542, 3.775, 4.473], [-0.019, 3.78, 4.477], [-5.03, 3.778, 4.502], [-2.519, 3.779, 4.502], [-3.773, 1.255, 5.284], [-3.791, 6.302, 5.239], [-1.205, 1.265, 5.304], [-8.794, 3.755, 5.334], [1.234, 3.781, 5.326], [-6.34, 6.263, 5.306], [-6.286, 3.781, 5.407], [-3.768, 3.782, 5.431], [-1.279, 3.785, 5.431], [1.259, 5.054, 6.211], [1.252, 2.514, 6.228], [-6.304, 2.466, 6.2], [-3.794, 5.14, 6.224], [-3.767, 2.434, 6.284], [-8.829, 2.449, 6.23], [-1.237, 2.455, 6.29], [-1.277, 5.115, 6.288], [-6.331, 5.084, 6.328], [-5.069, 2.111, 7.02], [-2.557, 5.495, 7.078], [-0.002, 5.43, 7.072], [-2.49, 2.019, 7.084], [2.506, 4.948, 7.092], [-7.54, 2.158, 7.051], [0.04, 2.482, 7.14], [-5.035, 5.474, 7.065], [-7.622, 5.082, 7.156], [1.068, 4.069, 8.472], [-8.796, 3.647, 8.407], [-3.801, 6.196, 8.753], [-4.546, 3.376, 9.026], [-1.543, 2.371, 9.148], [-6.429, 6.339, 10.023], [-1.39, 5.206, 10.289], [-1.131, 0.272, 11.068], [0.99, 2.355, 11.126], [-4.193, 5.094, 11.304], [-6.556, 3.081, 11.15], [-2.69, 2.674, 12.06], [-6.499, 6.454, 12.958], [-5.02, 3.91, 13.619], [-0.496, 1.396, 13.562], [-0.091, 4.399, 13.626], [-2.806, 5.928, 13.665], [-7.796, 3.936, 14.421], [-2.733, 2.609, 15.217], [-5.205, 5.653, 15.974], [2.15, 4.663, 16.013], [-5.509, 2.636, 16.02], [0.037, 2.632, 16.076], [-1.513, 5.127, 16.681]]}}, {"contact_face": "(111)", "contact_strains_percent": [5.2, -3.7], "area_angstrom2": 57.1, "formula": "C182Sn26Ta14", "electron_barrier_eV": 4.44, "hole_barrier_eV": 0.86, "interface_energy_J_per_m2": 4.16, "k_mesh": [6, 4, 1], "largest_force_eV_per_angstrom": 0.204, "relaxation_settled": true, "thickest_mixed_layer_angstrom": 0.0, "contact_atoms": 40, "contact_atoms_over_3.6_angstrom_from_the_semiconductors": 26, "structure_from_the_learned_potential": {"lattice_angstrom": [[-5.035, -2.518, 0.0], [2.518, -10.071, 0.0], [2.098, -0.16, 34.127]], "species": ["Sn", "Sn", "Sn", "Sn", "Ta", "Sn", "Sn", "Ta", "Ta", "C", "C", "C", "C", "C", "C", "C", "C", "C", "C", "C", "C", "C", "C", "C", "C", "C", "C", "C", "C", "C", "C", "C", "C", "C", "C", "C", "C", "C", "C", "C", "C", "C", "C", "C", "C", "C", "C", "C", "C", "C", "C", "C", "C", "C", "C", "C", "C", "C", "C", "C", "C", "C", "C", "C", "C", "C", "C", "C", "C", "C", "C", "C", "C", "C", "C", "C", "C", "C", "C", "C", "C", "C", "C", "C", "C", "C", "C", "C", "C", "C", "C", "C", "C", "C", "C", "C", "C", "C", "C", "C", "C", "C", "C", "C", "C", "C", "C", "C", "C", "C", "C", "C", "C", "C", "C", "C", "C", "C", "C", "C", "C", "C", "C", "C", "C", "C", "C", "C", "C", "C", "C", "C", "C", "C", "C", "C", "C", "C", "C", "C", "C", "C", "C", "C", "C", "C", "C", "C", "C", "C", "C", "C", "C", "C", "C", "C", "C", "C", "C", "C", "C", "C", "C", "C", "C", "C", "C", "C", "C", "C", "C", "C", "C", "C", "C", "C", "C", "C", "C", "C", "C", "C", "C", "C", "C", "C", "C", "C", "C", "C", "C", "Ta", "Ta", "Sn", "Sn", "Sn", "Ta", "Sn", "Sn", "Sn", "Sn", "Sn", "Ta", "Sn", "Ta", "Ta", "Sn", "Ta", "Sn", "Sn", "Sn", "Sn", "Sn", "Sn", "Ta", "Sn", "Ta", "Ta", "Sn", "Ta", "Sn", "Sn"], "cartesian_positions_angstrom": [[-0.092, -7.348, -11.239], [-1.992, -10.237, -10.766], [-3.455, -2.868, -10.316], [-3.299, -6.884, -10.19], [-0.583, -2.502, -9.506], [1.351, -9.913, -8.749], [-1.381, -5.138, -8.716], [-1.208, -8.296, -8.663], [1.233, -6.742, -8.605], [-2.192, -2.517, -8.395], [0.473, -2.534, -7.222], [-2.985, -2.505, -7.144], [-4.669, -2.484, -7.077], [-2.907, -5.046, -7.068], [-0.445, -9.997, -7.06], [0.432, -5.132, -7.054], [-2.15, -10.005, -7.049], [-2.865, -7.625, -7.045], [-0.008, -7.562, -7.042], [0.113, -3.794, -6.331], [0.096, -1.266, -6.308], [-0.112, -11.303, -6.286], [-2.618, -3.781, -6.258], [-2.605, -6.307, -6.247], [-2.429, -11.315, -6.24], [-0.047, -8.787, -6.203], [0.049, -6.332, -6.2], [-2.517, -8.813, -6.148], [-1.256, -3.769, -5.457], [-1.254, -1.263, -5.456], [1.279, -8.83, -5.377], [-1.273, -6.279, -5.378], [-3.784, -6.312, -5.284], [-3.787, -3.777, -5.285], [-1.254, -11.31, -5.269], [1.267, -6.357, -5.267], [-1.27, -8.754, -5.266], [-1.256, -2.518, -4.521], [-1.267, -5.024, -4.5], [1.269, -10.084, -4.494], [1.262, -7.585, -4.431], [-1.262, -7.523, -4.431], [1.258, -5.056, -4.421], [-1.256, -10.049, -4.415], [-3.782, -5.041, -4.423], [-3.778, -2.516, -4.418], [-2.518, -10.071, -3.561], [-2.518, -7.553, -3.561], [-2.518, -5.036, -3.561], [-2.518, -2.518, -3.561], [0.0, -10.071, -3.561], [0.0, -7.553, -3.561], [0.0, -5.036, -3.561], [0.0, -2.518, -3.561], [2.518, -10.071, -3.561], [-2.518, -8.812, -2.67], [-2.518, -6.294, -2.67], [-2.518, -3.777, -2.67], [-2.518, -1.259, -2.67], [0.0, -8.812, -2.67], [0.0, -6.294, -2.67], [0.0, -3.777, -2.67], [0.0, -1.259, -2.67], [-2.518, -11.33, -2.67], [-1.259, -11.33, -1.78], [-1.259, -8.812, -1.78], [-1.259, -6.294, -1.78], [-1.259, -3.777, -1.78], [-1.259, -1.259, -1.78], [1.259, -8.812, -1.78], [1.259, -6.294, -1.78], [-3.777, -6.294, -1.78], [-3.777, -3.777, -1.78], [-1.259, -10.071, -0.89], [-1.259, -7.553, -0.89], [-1.259, -5.036, -0.89], [-1.259, -2.518, -0.89], [1.259, -10.071, -0.89], [1.259, -7.553, -0.89], [1.259, -5.036, -0.89], [-3.777, -5.036, -0.89], [-3.777, -2.518, -0.89], [-2.518, -2.518, 0.0], [0.0, -10.071, 0.0], [0.0, -7.553, 0.0], [0.0, -5.036, 0.0], [0.0, -2.518, 0.0], [2.518, -10.071, 0.0], [-2.518, -10.071, 0.0], [-2.518, -7.553, 0.0], [-2.518, -5.036, 0.0], [0.0, -11.33, 0.89], [0.0, -8.812, 0.89], [0.0, -6.294, 0.89], [0.0, -3.777, 0.89], [0.0, -1.259, 0.89], [-2.518, -11.33, 0.89], [-2.518, -8.812, 0.89], [-2.518, -6.294, 0.89], [-2.518, -3.777, 0.89], [-1.259, -3.777, 1.78], [-1.259, -1.259, 1.78], [1.259, -8.812, 1.78], [1.259, -6.294, 1.78], [-3.777, -6.294, 1.78], [-3.777, -3.777, 1.78], [-1.259, -11.33, 1.78], [-1.259, -8.812, 1.78], [-1.259, -6.294, 1.78], [-1.259, -2.518, 2.67], [1.259, -10.071, 2.67], [1.259, -7.553, 2.67], [1.259, -5.036, 2.67], [-3.777, -5.036, 2.67], [-3.777, -2.518, 2.67], [-1.259, -10.071, 2.67], [-1.259, -7.553, 2.67], [-1.259, -5.036, 2.67], [0.0, -5.036, 3.561], [0.0, -2.518, 3.561], [2.518, -10.071, 3.561], [-2.518, -10.071, 3.561], [-2.518, -7.553, 3.561], [-2.518, -5.036, 3.561], [-2.518, -2.518, 3.561], [0.0, -10.071, 3.561], [0.0, -7.553, 3.561], [-0.004, -11.326, 4.444], [-2.513, -3.785, 4.442], [0.003, -1.258, 4.441], [-2.516, -6.301, 4.455], [0.005, -3.78, 4.446], [-2.522, -11.32, 4.451], [0.007, -8.808, 4.452], [-0.001, -6.299, 4.453], [-2.511, -8.811, 4.452], [-3.771, -3.78, 5.321], [-1.26, -1.257, 5.322], [-1.262, -11.319, 5.331], [-3.776, -6.305, 5.336], [-1.257, -3.783, 5.333], [1.252, -8.802, 5.35], [1.256, -6.292, 5.341], [-1.249, -6.3, 5.351], [-1.246, -8.804, 5.347], [-3.781, -2.508, 6.193], [-1.266, -2.518, 6.2], [-3.778, -5.052, 6.21], [1.248, -10.074, 6.224], [-1.252, -10.054, 6.238], [1.254, -5.042, 6.237], [-1.248, -5.046, 6.242], [1.258, -7.538, 6.25], [-1.247, -7.551, 6.251], [-0.003, -0.015, 7.07], [-2.529, -2.489, 7.076], [-0.009, -2.547, 7.081], [-2.524, -5.036, 7.104], [-2.517, -7.547, 7.106], [-2.516, -10.062, 7.111], [0.005, -10.052, 7.159], [0.013, -5.048, 7.167], [0.012, -7.554, 7.193], [-2.55, -3.714, 7.918], [0.001, -1.318, 7.919], [-2.51, -11.347, 7.934], [-2.528, -6.32, 7.996], [-2.505, -8.77, 7.998], [-0.011, -11.314, 8.028], [-0.008, -3.782, 8.035], [0.015, -6.298, 8.109], [0.03, -8.813, 8.115], [-3.797, -3.772, 8.797], [-1.341, -3.745, 8.858], [-1.216, -1.288, 8.866], [-1.329, -11.344, 8.884], [-1.27, -8.804, 8.957], [-3.76, -6.284, 8.955], [-1.314, -6.286, 8.976], [1.382, -8.83, 8.978], [1.335, -6.295, 8.997], [-1.615, -10.099, 9.689], [-4.159, -2.581, 9.692], [-1.755, -4.951, 9.702], [-1.299, -2.527, 9.702], [-3.442, -4.954, 9.7], [1.728, -10.143, 9.711], [1.807, -7.57, 9.796], [-1.313, -7.546, 9.881], [-3.742, -7.531, 9.886], [-2.512, -7.546, 10.7], [-0.184, -1.699, 11.285], [-2.63, -3.24, 11.306], [-0.338, -4.993, 11.46], [-0.226, -10.235, 11.509], [1.638, -7.293, 12.062], [-1.246, -7.639, 12.3], [-3.34, -5.665, 12.846], [-2.015, -12.284, 13.354], [-1.412, -2.541, 13.875], [-0.387, -5.626, 14.679], [-0.391, -9.281, 14.639], [-2.605, -7.492, 14.829], [-3.578, -4.918, 15.878], [-0.783, -0.525, 15.932], [-3.273, -1.89, 15.992], [-3.017, -10.151, 16.195], [1.037, -5.09, 17.219], [-1.206, -3.262, 17.349], [-1.152, -7.097, 17.428], [-0.049, -9.953, 18.16], [-4.44, -2.694, 18.578], [-3.351, -5.567, 19.353], [1.755, -6.9, 19.372], [-0.489, -5.055, 19.548], [-1.514, -2.52, 20.502], [-1.214, -10.756, 20.758], [1.336, -9.584, 20.802], [-0.904, -7.744, 20.89], [-1.899, -5.196, 21.945], [-4.202, -3.504, 22.097], [0.969, -4.664, 22.15]]}, "structure_relaxed_in_r2scan": {"lattice_angstrom": [[-5.035, -2.518, 0.0], [2.518, -10.071, 0.0], [1.995, -0.21, 34.202]], "species": ["Sn", "Sn", "Sn", "Sn", "Ta", "Sn", "Sn", "Ta", "Ta", "C", "C", "C", "C", "C", "C", "C", "C", "C", "C", "C", "C", "C", "C", "C", "C", "C", "C", "C", "C", "C", "C", "C", "C", "C", "C", "C", "C", "C", "C", "C", "C", "C", "C", "C", "C", "C", "C", "C", "C", "C", "C", "C", "C", "C", "C", "C", "C", "C", "C", "C", "C", "C", "C", "C", "C", "C", "C", "C", "C", "C", "C", "C", "C", "C", "C", "C", "C", "C", "C", "C", "C", "C", "C", "C", "C", "C", "C", "C", "C", "C", "C", "C", "C", "C", "C", "C", "C", "C", "C", "C", "C", "C", "C", "C", "C", "C", "C", "C", "C", "C", "C", "C", "C", "C", "C", "C", "C", "C", "C", "C", "C", "C", "C", "C", "C", "C", "C", "C", "C", "C", "C", "C", "C", "C", "C", "C", "C", "C", "C", "C", "C", "C", "C", "C", "C", "C", "C", "C", "C", "C", "C", "C", "C", "C", "C", "C", "C", "C", "C", "C", "C", "C", "C", "C", "C", "C", "C", "C", "C", "C", "C", "C", "C", "C", "C", "C", "C", "C", "C", "C", "C", "C", "C", "C", "C", "C", "C", "C", "C", "C", "C", "Ta", "Ta", "Sn", "Sn", "Sn", "Ta", "Sn", "Sn", "Sn", "Sn", "Sn", "Ta", "Sn", "Ta", "Ta", "Sn", "Ta", "Sn", "Sn", "Sn", "Sn", "Sn", "Sn", "Ta", "Sn", "Ta", "Ta", "Sn", "Ta", "Sn", "Sn"], "cartesian_positions_angstrom": [[-0.001, -7.378, -11.229], [-1.935, -10.206, -10.791], [-3.48, -2.823, -10.303], [-3.244, -6.859, -10.241], [-0.539, -2.478, -9.469], [1.326, -9.857, -8.715], [-1.325, -5.123, -8.644], [-1.23, -8.156, -8.691], [1.258, -6.786, -8.622], [-2.162, -2.534, -8.377], [0.466, -2.53, -7.203], [-2.966, -2.508, -7.131], [-4.66, -2.495, -7.068], [-2.905, -5.039, -7.064], [-0.414, -10.019, -7.075], [0.418, -5.111, -7.055], [-2.185, -10.036, -7.079], [-2.842, -7.595, -7.061], [-0.021, -7.562, -7.047], [0.103, -3.788, -6.314], [0.098, -1.268, -6.297], [-0.099, -11.309, -6.28], [-2.612, -3.781, -6.252], [-2.601, -6.3, -6.241], [-2.436, -11.319, -6.241], [-0.042, -8.802, -6.215], [0.05, -6.322, -6.203], [-2.516, -8.817, -6.18], [-1.257, -3.765, -5.45], [-1.252, -1.263, -5.46], [1.276, -8.835, -5.381], [-1.277, -6.278, -5.378], [-3.782, -6.304, -5.284], [-3.782, -3.776, -5.28], [-1.258, -11.316, -5.278], [1.27, -6.351, -5.28], [-1.265, -8.766, -5.287], [-1.256, -2.512, -4.518], [-1.264, -5.023, -4.496], [1.269, -10.086, -4.495], [1.264, -7.586, -4.44], [-1.263, -7.53, -4.443], [1.26, -5.051, -4.426], [-1.26, -10.056, -4.423], [-3.78, -5.04, -4.42], [-3.778, -2.513, -4.418], [-2.518, -10.071, -3.561], [-2.518, -7.553, -3.561], [-2.518, -5.036, -3.561], [-2.518, -2.518, -3.561], [0.0, -10.071, -3.561], [0.0, -7.553, -3.561], [0.0, -5.036, -3.561], [0.0, -2.518, -3.561], [2.518, -10.071, -3.561], [-2.518, -8.812, -2.67], [-2.518, -6.294, -2.67], [-2.518, -3.777, -2.67], [-2.518, -1.259, -2.67], [0.0, -8.812, -2.67], [0.0, -6.294, -2.67], [0.0, -3.777, -2.67], [0.0, -1.259, -2.67], [-2.518, -11.33, -2.67], [-1.259, -11.33, -1.78], [-1.259, -8.812, -1.78], [-1.259, -6.294, -1.78], [-1.259, -3.777, -1.78], [-1.259, -1.259, -1.78], [1.259, -8.812, -1.78], [1.259, -6.294, -1.78], [-3.777, -6.294, -1.78], [-3.777, -3.777, -1.78], [-1.259, -10.071, -0.89], [-1.259, -7.553, -0.89], [-1.259, -5.036, -0.89], [-1.259, -2.518, -0.89], [1.259, -10.071, -0.89], [1.259, -7.553, -0.89], [1.259, -5.036, -0.89], [-3.777, -5.036, -0.89], [-3.777, -2.518, -0.89], [-2.518, -2.518, 0.0], [0.0, -10.071, 0.0], [0.0, -7.553, 0.0], [0.0, -5.036, 0.0], [0.0, -2.518, 0.0], [2.518, -10.071, 0.0], [-2.518, -10.071, 0.0], [-2.518, -7.553, 0.0], [-2.518, -5.036, 0.0], [0.0, -11.33, 0.89], [0.0, -8.812, 0.89], [0.0, -6.294, 0.89], [0.0, -3.777, 0.89], [0.0, -1.259, 0.89], [-2.518, -11.33, 0.89], [-2.518, -8.812, 0.89], [-2.518, -6.294, 0.89], [-2.518, -3.777, 0.89], [-1.259, -3.777, 1.78], [-1.259, -1.259, 1.78], [1.259, -8.812, 1.78], [1.259, -6.294, 1.78], [-3.777, -6.294, 1.78], [-3.777, -3.777, 1.78], [-1.259, -11.33, 1.78], [-1.259, -8.812, 1.78], [-1.259, -6.294, 1.78], [-1.259, -2.518, 2.67], [1.259, -10.071, 2.67], [1.259, -7.553, 2.67], [1.259, -5.036, 2.67], [-3.777, -5.036, 2.67], [-3.777, -2.518, 2.67], [-1.259, -10.071, 2.67], [-1.259, -7.553, 2.67], [-1.259, -5.036, 2.67], [0.0, -5.036, 3.561], [0.0, -2.518, 3.561], [2.518, -10.071, 3.561], [-2.518, -10.071, 3.561], [-2.518, -7.553, 3.561], [-2.518, -5.036, 3.561], [-2.518, -2.518, 3.561], [0.0, -10.071, 3.561], [0.0, -7.553, 3.561], [0.001, -11.328, 4.446], [-2.517, -3.783, 4.448], [-0.001, -1.257, 4.446], [-2.515, -6.3, 4.454], [-0.001, -3.779, 4.448], [-2.518, -11.323, 4.453], [0.002, -8.809, 4.452], [-0.001, -6.294, 4.452], [-2.518, -8.811, 4.458], [-3.776, -3.778, 5.33], [-1.261, -1.256, 5.334], [-1.256, -11.318, 5.335], [-3.78, -6.305, 5.336], [-1.259, -3.783, 5.34], [1.253, -8.807, 5.348], [1.25, -6.297, 5.346], [-1.25, -6.301, 5.352], [-1.249, -8.806, 5.348], [-3.778, -2.508, 6.203], [-1.261, -2.518, 6.213], [-3.78, -5.052, 6.212], [1.252, -10.072, 6.23], [-1.249, -10.054, 6.24], [1.251, -5.043, 6.234], [-1.254, -5.045, 6.244], [1.255, -7.545, 6.25], [-1.246, -7.555, 6.253], [-0.0, -0.014, 7.08], [-2.522, -2.491, 7.089], [-0.003, -2.546, 7.1], [-2.529, -5.039, 7.103], [-2.522, -7.549, 7.105], [-2.514, -10.058, 7.108], [0.01, -10.06, 7.163], [0.008, -5.05, 7.166], [0.011, -7.553, 7.191], [-2.543, -3.727, 7.929], [0.006, -1.308, 7.947], [-2.51, -11.345, 7.937], [-2.532, -6.323, 7.992], [-2.506, -8.768, 7.992], [-0.012, -11.32, 8.039], [-0.008, -3.791, 8.044], [0.006, -6.297, 8.111], [0.034, -8.814, 8.11], [-3.781, -3.768, 8.824], [-1.334, -3.759, 8.862], [-1.207, -1.28, 8.889], [-1.32, -11.342, 8.878], [-1.267, -8.808, 8.94], [-3.76, -6.286, 8.949], [-1.328, -6.293, 8.967], [1.385, -8.822, 8.975], [1.33, -6.292, 8.983], [-1.611, -10.088, 9.672], [-4.074, -2.549, 9.715], [-1.759, -4.973, 9.699], [-1.329, -2.555, 9.72], [-3.445, -4.98, 9.718], [1.671, -10.118, 9.745], [1.809, -7.559, 9.794], [-1.335, -7.56, 9.87], [-3.724, -7.536, 9.867], [-2.52, -7.566, 10.715], [-0.122, -1.642, 11.224], [-2.604, -3.038, 11.391], [-0.366, -4.949, 11.416], [-0.234, -10.159, 11.439], [1.606, -7.331, 12.024], [-1.238, -7.595, 12.305], [-3.335, -5.668, 12.776], [-2.069, -12.206, 13.408], [-1.426, -2.203, 13.834], [-0.297, -5.829, 14.702], [-0.5, -9.315, 14.692], [-2.638, -7.427, 14.855], [-3.639, -4.898, 15.846], [-0.79, -0.515, 16.024], [-3.308, -1.833, 16.039], [-3.077, -10.146, 16.326], [0.982, -5.079, 17.273], [-1.264, -3.278, 17.343], [-1.214, -7.078, 17.487], [-0.094, -9.925, 18.212], [-4.465, -2.64, 18.631], [-3.473, -5.551, 19.437], [1.701, -6.821, 19.502], [-0.606, -5.045, 19.604], [-1.565, -2.518, 20.619], [-1.262, -10.761, 20.802], [1.263, -9.53, 20.828], [-0.976, -7.727, 20.94], [-1.974, -5.185, 22.039], [-4.26, -3.459, 22.141], [0.849, -4.575, 22.203]]}}], "run_times": ["structure search with the learned potential PET-MAD, 2 runs (216 to 222 atoms): 1,299 to 1,582 s each on 16 vCPUs (AMD EPYC).", "r²SCAN relaxation in our DFT code, 2 runs (216 to 222 atoms): 363 to 616 s each on 16 vCPUs (AMD EPYC).", "r²SCAN single point in our DFT code (216 atoms): 921 s on 16 vCPUs (AMD EPYC).", "r²SCAN single point in our DFT code (222 atoms): 260 s on 16 vCPUs (AMD EPYC)."]}